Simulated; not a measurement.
{"formula": "BaAg2MnV2O8", "space_group": "P-3", "property": "magnetocrystalline anisotropy and orbital moments", "method": {"name": "r²SCAN with spin–orbit coupling, in the projected form, by second variation", "program": "dft", "known_error": "On insulators with first-row d³ or high-spin d⁵ ions in our tests, it missed the measured anisotropy by up to 0.35 meV per magnetic atom. On eight of those in the DFT code, second variation missed by up to 0.13 meV, which was half of that crystal's measured value, and gave the wrong sign for one with a tiny anisotropy. r²SCAN has no unique form for spins that can tilt. On 60 random magnets with small cells, in the DFT code but with older PAW data and coarser k-meshes, the spin–orbit part in its multicollinear form, which we trust less, differed from the projected form's by a median of 21%, and had the other sign for 6. In the projected form, second variation came within 10% of self-consistent runs for 56 of the 58 of those that had both."}, "notes": ["These values belong to the calculated collinear order, which may well not be the real one, and another order would have others.", "The anisotropy is for 0 K, and includes the dipolar energy.", "The remaining notes are on the crystal's structure and ground state.", "In our tests on oxides, the gap in r²SCAN with a U missed measured ones by 0.5 eV on average, and was about as often too wide as too narrow.", "r²SCAN+U can choose the wrong magnetic order, or give one to a crystal that really has none."], "caution": "Some of these results are doubtful; see the notes after them.", "structure": {"cell": {"a": 5.556, "c": 7.291}, "sites": [["Ag", "2d", "1/3", "2/3", 0.318], ["Ba", "1a", 0, 0, 0], ["Mn", "1b", 0, 0, 0.5], ["V", "2d", "1/3", "2/3", 0.7547], ["O", "2d", "1/3", "2/3", 0.9846], ["O", "6g", 0.0865, 0.3365, 0.6822]], "relaxed_in": "r²SCAN+U (U = 1.7 eV on Mn and 1 eV on V)", "starting_structure": "a measured one from the Crystallography Open Database"}, "values": {"anisotropy_constant_MJ_per_m3": -0.064, "anisotropy_energy_meV_per_magnetic_atom": -0.078, "easy_plane_at_right_angles_to": "c", "direction_is_clear_of_the_known_error": false, "field_that_turns_it_out_of_the_plane_T": 0.54, "spin_magnetisation_T": 0.3}, "ground_state": {"method": "r²SCAN+U", "program": "dft", "energy_above_hull_meV_per_atom": 8, "magnetic_order": "ferromagnetic", "kind_of_order_is_decided_in_this_method": false}, "notes_on_the_results": {"notes": ["Spin–orbit coupling is added to the collinear state by second variation. In r²SCAN the spin moments within atomic spheres are Mn 4.12, V 0.10 μB. This calculation leaves out the U, so its moments and gap differ from the ground state's. Without spin–orbit coupling, and on a rough k-mesh, the gap is about 2.1 eV.", "The spins come out lying in the plane at right angles to c. Along c they cost 0.078 meV per magnetic atom more, so K = −0.064 MJ/m³. In our tests on insulators semilocal functionals have missed by as much as this K, so which direction is easiest is in some doubt.", "In meV per magnetic atom, the energy along a less that along c is made of −0.061 from spin–orbit coupling in second variation and −0.017 from the dipolar fields between the atoms (without a sample's shape). Half the change in each element's spin–orbit energy is Ag −0.006, Ba +0.002, Mn −0.031, V −0.026, O +0.001. That splits what two elements cause together equally between them, and would add up to the first part if second order were exact.", "Orbital moments projected on orthogonalised (Löwdin) atomic orbitals are all under 0.002 μB.", "As a magnet it has no easy axis, and so no magnetic hardness.", "The dipolar part is summed over the spin density of the run without spin–orbit coupling. It leaves out each atom's field on itself, taking an atom to be all the points that lie nearest to it. With touching spheres as the atoms, it would be −0.022 meV per magnetic atom, in place of −0.017.", "In its projected form, r²SCAN sees the spin density only along the direction that is being tested, so a tilt of the spins away from that direction has no exchange field.", "The finest k-mesh has 512 points, with a smearing of 0.05 eV. The directions are compared by their free energies at that smearing. The PAW data and the cutoff, of 594 eV, are the defaults of the DFT code.", "The remaining notes are on the crystal's structure and ground state.", "The magnetic order is undecided, since the lowest states are too close to rank with confidence.", "The gap depends on the order: in r²SCAN+U and on the same k-points, another state, with opposed spins and no net moment, has a gap that is 0.06 eV wider."]}, "run_times": {"this_property": ["r²SCAN single point (14 atoms, 4×4×4 k-mesh, spin-polarised): 33 s on 4 vCPUs (Intel Xeon).", "NumPy and SciPy, dipolar sum over the spin density: 19 s on 4 vCPUs (Intel Xeon).", "r²SCAN single point with force-theorem magnetic anisotropy, continued from the converged state (14 atoms, 4×4×4 k-mesh, 8×8×8 k-mesh for the non-self-consistent bands, spin-polarised): 4.5 min on 4 vCPUs (Intel Xeon).", "Together these used 22 vCPU-minutes."]}}